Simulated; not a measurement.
{"formula": "Ta2WO6", "space_group": "P4_2/mnm", "property": "band gap and magnetic moments under pressure", "method": {"name": "r²SCAN+U (U = 3 eV on W), from cells of slightly less and more volume with the shape and atoms relaxed, at 0 K", "program": "dft", "known_error": "In our tests of r²SCAN on nine mostly stiff crystals without moments, the gap's dE/d ln V was on average 1.0 eV from the measured one and its dE/dP 7 meV per GPa, though a soft crystal's error per GPa can be many times that, and those tests say nothing of a magnet's slopes."}, "notes": ["The slopes leave out spin–orbit coupling, which can change them.", "The remaining notes are on the crystal's structure and ground state.", "The gap in r²SCAN+U may be too narrow, but a U on Mo or W can also open a gap in a crystal that is really a metal.", "The magnetic orders were compared without spin–orbit coupling, which is strong on W, and can change which is lowest.", "r²SCAN+U can choose the wrong magnetic order, or give one to a crystal that really has none."], "caution": "Some of these results are doubtful; see the notes after them.", "structure": {"cell": {"a": 4.942, "c": 8.745}, "sites": [["Ta", "4e", 0, 0, 0.3221], ["W", "2a", 0, 0, 0], ["O", "4f", 0.3119, 0.3119, 0], ["O", "8j", 0.2835, 0.2835, 0.3264]], "relaxed_in": "r²SCAN+U (U = 3 eV on W)", "starting_structure": "a guess, made by putting other elements into a known structure and scaling its cell"}, "values": {"gap_slope_with_pressure_meV_per_GPa": 4.1, "gap_slope_with_log_volume_eV": -0.97, "least_direct_gap_slope_with_log_volume_eV": -1.89, "log_moment_slope_with_log_volume": 0.7, "hydrostatic_bulk_modulus_GPa": 238}, "ground_state": {"method": "r²SCAN+U", "program": "dft", "energy_above_hull_meV_per_atom": 150, "band_gap_eV": 0.86, "band_gap_with_spin_orbit_eV": 0.85, "magnetic_order": "antiferromagnetic"}, "notes_on_the_results": {"notes": ["With 2% less and more volume (steps of 0.02 in ln V), and the shape and atoms relaxed, in the same magnetic order, the pressure changes by +4.99 and −4.54 GPa, which is a bulk modulus of 238 GPa. Each 1% of volume changes a by 0.32% and c by 0.36%.", "The r²SCAN+U gap changes by +22 meV when squeezed and by −17 meV when stretched, so dE/d ln V is −0.97 eV and dE/dP is 4.1 meV per GPa.", "The least direct gap changes by +40 meV when squeezed and by −36 meV when stretched, so its dE/d ln V is −1.89 eV and its dE/dP is 7.9 meV per GPa.", "The integral of the spin density's size, which is 0.25 μB per atom, changes by −1.45% when squeezed and by +1.35% when stretched, so d ln m/d ln V is 0.70.", "A slope of under 1 eV in the volume is within the method's error, so even its sign is unsure.", "The remaining notes are on the crystal's structure and ground state.", "The lowest calculated mixture of competing phases rests on the fitted energy of W, with which that metal's compounds are usually off by 0.1 eV for each of its atoms, and seldom by over 0.3. Alloys and other metal-rich compounds of W are left out in r²SCAN+U, and one of them might lower the mixture."]}, "run_times": {"this_property": ["r²SCAN+U relaxation in a fixed cell, 7 runs (18 atoms, 192 k-points, spin-polarised): from 17 s (1 step) to 35 s (5 steps) on 16 vCPUs (AMD EPYC), summing to 2.9 min.", "r²SCAN+U single point with band energies, 3 runs (18 atoms, 192 k-points, spin-polarised): from 18 s to 21 s (both of those: bands at 56 k-points) on 16 vCPUs (AMD EPYC), summing to 57 s.", "Together these used 62 vCPU-minutes."]}}